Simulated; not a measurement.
{"series": "Mo adatoms on metals' hcp (10-10) faces", "what_changes": "the substrate's metal", "about": "These values are gathered from the members' own records, and the series may have further members that aren't given here. A pair of members is compared in the methods that have both. The methods disagree on it if two put it in opposite orders, each by more than any stated margin, and it's otherwise too close to tell if one is within that margin. Signs are counted likewise. A percentage is null where the mean size is within the margin. Agreement between methods doesn't show that they're right.", "quantities": [{"quantity": "barrier for hopping, in the easiest direction, in eV", "methods_and_checks": ["Plane-wave PAW in the DFT code. Sites and paths were searched on a learned potential that was corrected to each member's first method, and were converged in every semilocal one, while any hybrid's values are single points. A barrier for hopping is the highest saddle on the lowest route that was found from the adatom's lowest site to a copy of it, less that site's energy. On flat faces, mostly of metals, r²SCAN+rVV10's barriers have a median error of 26% against 87 measurements, which misses our mark of 20%."], "members": [{"member": "Co(10-10)", "note": "Its own record lists a doubt.", "RPBE": 0.246, "r²SCAN+rVV10": 0.047}, {"member": "Ru(10-10)", "note": "Its own record lists a doubt.", "PBEsol": 0.399, "r²SCAN+rVV10": 0.455, "RPBE": 0.387}], "agreement": {"margin": 0.02, "all methods": {"on_each_member's_sign": {"agree": 2, "disagree": 0}, "on_each_pair's_order": {"agree": 1, "disagree": 0}}, "r²SCAN+rVV10 against RPBE": {"on_each_member's_sign": {"agree": 2, "disagree": 0}, "on_each_pair's_order": {"agree": 1, "disagree": 0}, "mean_difference": -0.0655, "mean_absolute_difference_as_percent_of_the_mean_size": 42.2, "mean_absolute_difference_in_changes_between_members_as_percent_of_their_mean_size": 189.4}}}, {"quantity": "barrier for hopping, in any other direction, in eV", "methods_and_checks": ["Plane-wave PAW in the DFT code. Sites and paths were searched on a learned potential that was corrected to each member's first method, and were converged in every semilocal one, while any hybrid's values are single points. A barrier for hopping is the highest saddle on the lowest route that was found from the adatom's lowest site to a copy of it, less that site's energy. On flat faces, mostly of metals, r²SCAN+rVV10's barriers have a median error of 26% against 87 measurements, which misses our mark of 20%."], "members": [{"member": "Co(10-10)", "note": "Its own record lists a doubt.", "RPBE": 1.177, "r²SCAN+rVV10": 0.994}, {"member": "Ru(10-10)", "note": "Its own record lists a doubt.", "PBEsol": 1.19, "r²SCAN+rVV10": 1.219, "RPBE": 0.993}], "agreement": {"margin": 0.02, "r²SCAN+rVV10 against RPBE": {"on_each_member's_sign": {"agree": 2, "disagree": 0}, "on_each_pair's_order": {"agree": 0, "disagree": 1}, "mean_difference": 0.0215, "mean_absolute_difference_as_percent_of_the_mean_size": 18.8, "mean_absolute_difference_in_changes_between_members_as_percent_of_their_mean_size": 222.3}}}, {"quantity": "barrier for exchange with a surface atom, in eV", "methods_and_checks": ["Plane-wave PAW in the DFT code. Sites and paths were searched on a learned potential that was corrected to each member's first method, and were converged in every semilocal one, while any hybrid's values are single points. In an exchange the adatom takes a surface atom's place, and that atom becomes the adatom. On flat faces, mostly of metals, r²SCAN+rVV10's barriers have a median error of 26% against 87 measurements, which misses our mark of 20%."], "members": [{"member": "Co(10-10)", "note": "Its own record lists a doubt.", "RPBE": 0.892, "r²SCAN+rVV10": 0.773}, {"member": "Ru(10-10)", "note": "Its own record lists a doubt.", "PBEsol": 1.758, "r²SCAN+rVV10": 1.636, "RPBE": 1.494}], "agreement": {"margin": 0.02, "r²SCAN+rVV10 against RPBE": {"on_each_member's_sign": {"agree": 2, "disagree": 0}, "on_each_pair's_order": {"agree": 1, "disagree": 0}, "mean_difference": 0.0115, "mean_absolute_difference_as_percent_of_the_mean_size": 10.9, "mean_absolute_difference_in_changes_between_members_as_percent_of_their_mean_size": 43.4}}}, {"quantity": "adsorption energy, in eV", "methods_and_checks": ["Plane-wave PAW in the DFT code. Sites and paths were searched on a learned potential that was corrected to each member's first method, and were converged in every semilocal one, while any hybrid's values are single points. An adsorption energy is from the clean slab and the free atom, and is negative where the atom binds. Against 26 measured adsorption energies of metal atoms, nearly all on metals, r²SCAN+rVV10's median error is 26% (0.53 eV; always guessing the measured median gives 15%), and it binds too strongly in 21. That misses our mark of 10%."], "members": [{"member": "Co(10-10)", "note": "Its own record lists a doubt.", "RPBE": -3.822, "r²SCAN+rVV10": -3.614}, {"member": "Ru(10-10)", "note": "Its own record lists a doubt.", "PBEsol": -6.377, "r²SCAN+rVV10": -5.216, "RPBE": -4.952}], "agreement": {"margin": 0.02, "all methods": {"on_each_member's_sign": {"agree": 2, "disagree": 0}, "on_each_pair's_order": {"agree": 1, "disagree": 0}}, "r²SCAN+rVV10 against RPBE": {"on_each_member's_sign": {"agree": 2, "disagree": 0}, "on_each_pair's_order": {"agree": 1, "disagree": 0}, "mean_difference": -0.028, "mean_absolute_difference_as_percent_of_the_mean_size": 5.4, "mean_absolute_difference_in_changes_between_members_as_percent_of_their_mean_size": 41.8}}}]}